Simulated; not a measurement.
{"formula": "Co3MnTe4", "space_group": "P-43m", "property": "lattice thermal conductivity", "of": {"temperature_K": 600}, "method": {"name": "the phonons' Boltzmann equation with three-phonon, four-phonon and isotope scattering but none by electrons or spins, and wave-like tunnelling between branches, on forces from r²SCAN", "program": "The DFT code, phono3py 4.13 and FourPhonon 1.3, with our own scripts for the force constants", "known_error": "In our tests near 300 K, some in PBEsol, crystals that were too anharmonic for this method or had imaginary modes came out at 0.3 to 4 times the measured value."}, "notes": ["The crystal is taken as perfectly ordered, and any mixing of its elements on one kind of site, as in a solid solution, would usually lower the conductivity, and greatly if their masses differ widely.", "The supercells' electrons are smeared by 0.2 eV, which weakens any anomaly that comes from the Fermi surface.", "Wavevectors q are in the reciprocal axes of the conventional cell.", "The values leave out spin–orbit coupling.", "The remaining notes are on the crystal's structure and ground state.", "r²SCAN can give a metal moments that are too large, or that the real one lacks, and can choose the wrong order.", "r²SCAN puts the magnetic metals Cr, Fe and Co too low in energy beside many of their compounds, so this crystal's energy above the hull may be too high."], "caution": "Some of these results are doubtful; see the notes after them.", "structure": {"cell": {"a": 5.941}, "sites": [["Co", "3c", 0, 0.5, 0.5], ["Mn", "1b", 0.5, 0.5, 0.5], ["Te", "4e", 0.2405, 0.2405, 0.2405]], "relaxed_in": "r²SCAN", "starting_structure": "a guess, made by putting other elements into a known structure and scaling its cell"}, "values": {"conductivity_W_per_m_K": null}, "ground_state": {"method": "r²SCAN", "program": "dft", "energy_above_hull_meV_per_atom": 125, "magnetic_order": "antiferromagnetic"}, "notes_on_the_results": {"notes": ["The conductivity isn't settled, since in displacements as large as thermal motion's at 600 K the cubic forces are 30.8% of the harmonic ones, and we trust force constants of the lattice at rest only up to 30%. Its phonons' widths are on average 2.7% of their frequencies. The fitted force constants give no imaginary phonon.", "The solution itself came to 1.76 W/(m K), as a mean over directions. That and the figures below may be far off, and count as no values. In our tests, crystals that were too anharmonic mostly came out at 0.4 to 0.9 times their measured conductivities, but CuI at 4 times. The force constants were fitted to the forces in 40 randomly displaced supercells, without the long-range forces of Born charges, which need a gap.", "The forces are those of the antiferromagnetic state that was calculated, at 0 K. Its spins then have less symmetry than the crystal, so the fit averages the force constants over their domains, and misses the harmonic forces by 6.2%. Heat that the spins carry is left out, and so is their scattering of phonons. That scattering would lower the lattice's part, above all where the spins are disordered. In r²SCAN the crystal has no gap, or one of under 0.1 eV. Heat that electrons carry, which is most of a good metal's, is left out, and so is their scattering of phonons. In our test, InAs, InSb and black phosphorus, whose calculated gaps are under 0.1 eV, came within 13% of their measured conductivities. Cu, TiC and θ-TaN came within 15% of the lattice's part in published calculations that have that scattering, but W was 4 times as high. Al was about 2 to 3.5 times as high as published even without it. TiN, HfN, TaC and NbC, which were checked for their high values, were 4 to 9 times as high as published lattice parts.", "The heat capacity is 1.56 MJ/(m³ K). In displacements as large as classical thermal motion's, the cubic forces are 31% of the harmonic ones. The strongest bonds set that figure, which says little of a loosely held atom. Over all the modes, most of which carry little heat, the phonons' widths are on average 2.7% of their frequencies, and would be 1.6% without four-phonon scattering. Four-phonon collisions make 24% of the scattering of those that carry the heat.", "Half of the heat is carried by phonons below 32 cm⁻¹, and nine tenths below 66, in a spectrum that reaches 224 and whose widest gap runs from 130 to 162. Half is carried by free paths of over 26 nm, in modes that hold 1.5% of the heat capacity. Half is carried by phonons that are faster than 1.6 km/s, and half by those that live longer than 16 ps. These medians follow whichever modes still carry the heat, so more scattering can raise them.", "By frequency, in steps of 10 cm⁻¹ from zero, the shares of the heat are 7, 16, 22, 22, 16, 5, 3, 2, 2 and 1%, with 4% above 100. By branch, counted from the lowest at each wavevector, the first 6 carry 26, 32, 28, 2, 1 and 1%, and the other 18 together 10%.", "These are the 8 modes with the largest shares of the heat on this mesh of 1,331 wavevectors, each with its number of equivalent wavevectors, its frequency, speed and lifetime, and their joint share: branch 3 at q = (1/11, 1/11, 0), ×12, 21 cm⁻¹, 2.7 km/s, 32 ps, 4.0%; branch 3 at q = (1/11, 0, 0), ×6, 14 cm⁻¹, 2.6 km/s, 55 ps, 3.7%; branch 1 at q = (1/11, 0, 0), ×6, 10 cm⁻¹, 1.9 km/s, 100 ps, 3.5%; branch 2 at q = (1/11, 0, 0), ×6, 10 cm⁻¹, 1.9 km/s, 100 ps, 3.5%; branch 2 at q = (1/11, 1/11, 0), ×12, 14 cm⁻¹, 1.9 km/s, 52 ps, 3.1%; branch 3 at q = (2/11, 1/11, 0), ×24, 31 cm⁻¹, 2.4 km/s, 18 ps, 2.8%; branch 3 at q = (2/11, 1/11, 1/11), ×24, 35 cm⁻¹, 2.5 km/s, 16 ps, 2.5%; branch 2 at q = (2/11, 1/11, 0), ×24, 21 cm⁻¹, 1.8 km/s, 27 ps, 2.4%. The modes nearest Γ also stand for the longer waves that the mesh misses, so their shares, and those of the lowest frequencies, depend on the mesh. The four-phonon rates are sampled at random, so the lifetime and share of a mode that is scattered mostly that way can be far off.", "It would be 35% higher without four-phonon scattering, the same with one isotope of each element, and 1% lower by relaxation times, which treat every collision as resisting the flow. Tunnelling between modes gives 4% of it, or 0.08 W/(m K), which is left out of the shares of the heat above. Our own correction for the longest sound waves, which phono3py's mesh samples poorly, gives 9% of the conductivity. In grains of 100 nm, whose walls scatter every phonon, it is 1.30 W/(m K), or 74% as much. That includes 0.08 W/(m K) of tunnelling, which was calculated again with the walls' scattering added to the modes' widths. Of the heat in those grains, tunnelling aside, half is carried below 36 cm⁻¹ and nine tenths below 78, and the lowest three branches carry 80%. Tunnelling isn't calculated again for the mean values without four-phonon scattering and with one isotope of each element, but is held at 0.08 W/(m K).", "By the fitted force constants, the lowest optical mode at Γ is 65 cm⁻¹, with 70% of its kinetic energy on Te and 30% on Co; and the lowest mode of the waves that double the cell, at R, is 38 cm⁻¹, with 71% of its kinetic energy on Te and 29% on Co. Under 40 cm⁻¹ the fit can be off by tens of cm⁻¹, and can hide a weak instability. A mode can be low because its atoms are heavy, so these shares needn't show which atom is held most loosely.", "A separate calculation of its harmonic spectrum, by frozen waves, found no imaginary mode at its own wavevectors.", "The remaining notes are on the crystal's structure and ground state.", "Started from a learned potential's guess instead, DFT relaxes the crystal into another form, with space group Cm and 25.76 Å³ per atom, which is 6 meV per atom lower, and which the energy above the hull doesn't count.", "In its magnetic order, a distortion strains the crystal by up to 2.2% and shifts atoms by up to 0.08 Å, which is averaged out in the structure that is given.", "The ground state's bands, in r²SCAN, touch or overlap only slightly, and that functional can close a real gap."]}, "run_times": {"this_property": ["Drawing of randomly displaced supercells: 1 s on 4 vCPUs (AMD EPYC).", "r²SCAN single point, 44 runs (spin-polarised): from 66 s (48 atoms, 12 k-points) to 15 min (80 atoms, 36 k-points) on 16 vCPUs, summing to 2.5 h.", "phono3py and FourPhonon, phonon Boltzmann transport with three-phonon scattering and randomly sampled four-phonon processes, after a fit of force constants to given forces (8 atoms, 1,331 three-phonon q-points): 59 s on 16 vCPUs (Intel Xeon).", "Together these used 41 vCPU-hours."]}}